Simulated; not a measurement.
{"formula": "ZrAs8O18", "space_group": "C2/c", "property": "electric field gradients and quadrupole couplings", "method": {"name": "r²SCAN", "program": "dft", "known_error": "In our tests on 74 crystals, 83 quadrupole couplings of various elements lay typically 10% from the measured ones, and within 25% four times in five, though small ones can be far off."}, "notes": ["The gradients are for atoms at rest. Vzz is the tensor's principal value of largest size. A coupling is the size of eQVzz/h, for the isotope's tabulated quadrupole moment Q (Stone, IAEA, INDC(NDS)-0833, 2021). A site's number counts its element's sites in the structure's order.", "The remaining notes are on the crystal's structure and ground state.", "The gap in r²SCAN is typically 20 to 30% too narrow, by our tests."], "caution": "Some of these results are doubtful; see the notes after them.", "structure": {"cell": {"a": 17.945, "b": 4.902, "c": 17.152, "beta": 98.39}, "sites": [["Zr", "4e", 0, 0.208, 0.25], ["As", "8f", 0.0029, 0.284, 0.6002], ["As", "8f", 0.1249, 0.302, 0.4823], ["As", "8f", 0.143, 0.293, 0.7743], ["As", "8f", 0.1948, 0.3333, 0.1363], ["O", "8f", 0.0355, 0.026, 0.8565], ["O", "8f", 0.046, 0.4605, 0.1535], ["O", "8f", 0.067, 0.1385, 0.547], ["O", "8f", 0.0687, 0.3882, 0.9721], ["O", "8f", 0.0901, 0.4649, 0.3074], ["O", "8f", 0.0991, 0.0278, 0.7277], ["O", "8f", 0.1953, 0.434, 0.5562], ["O", "8f", 0.2027, 0.1949, 0.8573], ["O", "8f", 0.2062, 0.4132, 0.7156]], "relaxed_in": "r²SCAN", "starting_structure": "a guess, made by putting other elements into another crystal's structure, and relaxing or resizing it with learned potentials"}, "values": {"sites": {"Zr": {"Vzz_1e21_V_per_m2": -5.35, "asymmetry": 0.11, "isotope": "91Zr", "quadrupole_coupling_size_MHz": 22.8, "highest_NQR_line_MHz": 6.81}, "As1": {"Vzz_1e21_V_per_m2": -9.35, "asymmetry": 0.63, "Vzz_axis": "at 28° to its shortest bond (to O)", "isotope": "75As", "quadrupole_coupling_size_MHz": 70.3, "highest_NQR_line_MHz": 37.4}, "As2": {"Vzz_1e21_V_per_m2": -27.6, "asymmetry": 0.19, "Vzz_axis": "at 59° to its shortest bond (to O)", "isotope": "75As", "quadrupole_coupling_size_MHz": 207, "highest_NQR_line_MHz": 104}, "As3": {"Vzz_1e21_V_per_m2": 8.67, "asymmetry": 0.98, "isotope": "75As", "quadrupole_coupling_size_MHz": 65.2, "highest_NQR_line_MHz": 37.5}, "As4": {"Vzz_1e21_V_per_m2": -24.6, "asymmetry": 0.27, "Vzz_axis": "at 49° to its shortest bond (to O)", "isotope": "75As", "quadrupole_coupling_size_MHz": 185, "highest_NQR_line_MHz": 93.8}, "O1": {"Vzz_1e21_V_per_m2": 14.3, "asymmetry": 0.2, "isotope": "17O", "quadrupole_coupling_size_MHz": 8.87, "highest_NQR_line_MHz": 2.64}, "O2": {"Vzz_1e21_V_per_m2": 14.5, "asymmetry": 0.21, "isotope": "17O", "quadrupole_coupling_size_MHz": 8.96, "highest_NQR_line_MHz": 2.66}, "O3": {"Vzz_1e21_V_per_m2": 14.8, "asymmetry": 0.46, "isotope": "17O", "quadrupole_coupling_size_MHz": 9.16, "highest_NQR_line_MHz": 2.65}, "O4": {"Vzz_1e21_V_per_m2": 14.3, "asymmetry": 0.58, "isotope": "17O", "quadrupole_coupling_size_MHz": 8.84, "highest_NQR_line_MHz": 2.51}, "O5": {"Vzz_1e21_V_per_m2": 14.1, "asymmetry": 0.1, "isotope": "17O", "quadrupole_coupling_size_MHz": 8.74, "highest_NQR_line_MHz": 2.62}, "O6": {"Vzz_1e21_V_per_m2": 14.6, "asymmetry": 0.15, "isotope": "17O", "quadrupole_coupling_size_MHz": 9.03, "highest_NQR_line_MHz": 2.7}, "O7": {"Vzz_1e21_V_per_m2": 12.4, "asymmetry": 0.33, "isotope": "17O", "quadrupole_coupling_size_MHz": 7.66, "highest_NQR_line_MHz": 2.25}, "O8": {"Vzz_1e21_V_per_m2": 13.8, "asymmetry": 0.64, "isotope": "17O", "quadrupole_coupling_size_MHz": 8.55, "highest_NQR_line_MHz": 2.4}, "O9": {"Vzz_1e21_V_per_m2": 13.9, "asymmetry": 0.6, "isotope": "17O", "quadrupole_coupling_size_MHz": 8.6, "highest_NQR_line_MHz": 2.43}}}, "ground_state": {"method": "r²SCAN", "program": "dft", "energy_above_hull_meV_per_atom": 0, "magnetic_order": "none"}, "notes_on_the_results": {"notes": ["By Löwdin's projections, As1's p orbital along the axis of Vzz holds 0.65 electrons, and the two across it 0.66 each on average; As2's p orbital along the axis of Vzz holds 0.93 electrons, and the two across it 0.53 each on average; As4's p orbital along the axis of Vzz holds 0.88 electrons, and the two across it 0.55 each on average. These counts move charge from anions to cations, so they compare only between sites with like neighbours, and to about 0.03 electron. In our tests such counts followed large changes of a gradient, but not always those of about 10%.", "Where the asymmetry is near 1, Vzz's sign and axis say little."]}, "run_times": {"this_property": ["r²SCAN single point with electric field gradients (54 atoms, 60 k-points): 43 s on 16 vCPUs (Intel Xeon).", "r²SCAN single point (54 atoms, 60 k-points): 85 s on 16 vCPUs (Intel Xeon).", "Together these used 34 vCPU-minutes."]}}